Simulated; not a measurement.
{"formula": "CdMn2Br6", "space_group": "C2/m", "property": "one free layer's structure and bands, and the energy to peel it off the crystal", "method": {"name": "r²SCAN+U+rVV10 (U = 1.7 eV on Mn), with HSE06 for the gap that is marked so", "program": "dft", "known_error": "Layers with moments or a Hubbard U are all but untested against measurement, and in our tests of r²SCAN+rVV10 on others its exfoliation energies lay within the wide scatter of measurements for three crystals and 35% under the one measurement for a fourth, the gaps of 11 monolayers were on average a fifth narrower than tunnelling spectra give on a substrate (which itself narrows them), and the ionisation energies of three dichalcogenides were within 0.15 eV of the usual values on a substrate, so that with the narrow gaps their affinities came out 0.4 to 0.6 eV too large, while wide-gap BN's ionisation energy was 1.5 eV too small. Those tests were all without HSE06."}, "notes": ["The gap is called direct or indirect in the zone of the layer's magnetic cell.", "X lies along the layer's a, and Y along its b.", "The layer's gap and levels depend on the Hubbard U, and on the program: in our tests on three such layers, two programs' gaps differed by 0.03 to 0.5 eV.", "The layer's values leave out spin–orbit coupling.", "The free layer keeps the order of spins that it has within the crystal, and no other was tried.", "The shortest contact between the crystal's layers is Br–Br.", "The layer was relaxed with about 14 Å of vacuum between its images, keeping its symmetry, and wasn't tested for distortions or unstable vibrations. Its cell is converged to about 0.3% by its stress, with any steps made between relaxations in fixed cells.", "The space group and the ground state are the bulk crystal's, as are the sizes of the errors in the later notes, though their warnings about the method hold for the layer too.", "The remaining notes are on the crystal's structure and ground state.", "In our tests on five chlorides and bromides, the gap in r²SCAN with a U was up to 1.5 eV too narrow.", "r²SCAN+U+rVV10 can choose the wrong magnetic order, or give one to a crystal that really has none."], "caution": "Some of these results are doubtful; see the notes after them.", "structure": {"free_layer": {"layer_group_in_its_standard_setting": "c2/m11", "cell": {"a": 3.9, "b": 20.299, "gamma": 90.0}, "columns": ["element", "x", "y", "height_Å", "moment_within_its_sphere_μB"], "atoms": [["Cd", 0.0, 0.0, 0.0, 0.0], ["Cd", 0.5, 0.5, 0.0, 0.0], ["Mn", 0.0, 0.3325, -0.007, 4.57], ["Mn", 0.5, 0.8325, -0.007, -4.57], ["Mn", 0.0, 0.6675, 0.007, -4.57], ["Mn", 0.5, 0.1675, 0.007, 4.57], ["Br", 0.0, 0.5588, -1.561, -0.02], ["Br", 0.5, 0.0588, -1.561, 0.02], ["Br", 0.0, 0.8859, -1.54, -0.04], ["Br", 0.5, 0.3859, -1.54, 0.04], ["Br", 0.0, 0.2221, -1.507, 0.06], ["Br", 0.5, 0.7221, -1.507, -0.06], ["Br", 0.0, 0.7779, 1.507, -0.06], ["Br", 0.5, 0.2779, 1.507, 0.06], ["Br", 0.0, 0.1141, 1.54, 0.04], ["Br", 0.5, 0.6141, 1.54, -0.04], ["Br", 0.0, 0.4412, 1.561, 0.02], ["Br", 0.5, 0.9412, 1.561, -0.02]], "relaxed_in": "r²SCAN+U+rVV10 (U = 1.7 eV on Mn)"}, "bulk_crystal": {"cell": {"a": 16.861, "b": 3.9, "c": 7.738, "beta": 102.36}, "sites": [["Cd", "2a", 0, 0, 0], ["Mn", "4i", 0.3324, 0, 0.6653], ["Br", "4i", 0.1686, 0, 0.093], ["Br", "4i", 0.1687, 0, 0.5777], ["Br", "4i", 0.4966, 0, 0.745]], "relaxed_in": "r²SCAN+U+rVV10 (U = 1.7 eV on Mn)", "starting_structure": "a calculated one from the Alexandria database"}}, "values": {"exfoliation_energy_meV_per_Å2": 12.5, "exfoliation_energy_meV_per_atom": 55, "layer_band_gap_eV": 3.69, "layer_gap_is_direct": null, "layer_least_direct_gap_eV": 3.69, "layer_least_direct_gap_at": "Γ", "layer_band_gap_hse06_eV": 4.32, "layer_ionisation_energy_eV": 6.96, "layer_electron_affinity_eV": 3.27, "layer_magnetic_order": "antiferromagnetic", "layer_thickness_between_outermost_nuclei_Å": 3.12, "layer_strain_when_freed_percent": 0.0, "layer_spacing_in_the_crystal_Å": 6.28, "shortest_contact_between_layers_Å": 3.82}, "ground_state": {"method": "r²SCAN+U+rVV10", "program": "dft", "energy_above_hull_meV_per_atom": 2, "magnetic_order": "antiferromagnetic"}, "notes_on_the_results": {"notes": ["The layer's gap comes out indirect, with its valence top at Y and its conduction bottom at Γ, but by under 0.1 eV, too little for the method to settle.", "In HSE06, by the DFT code, at the same positions and without spin–orbit coupling, the layer's gap is 4.32 eV. The crystal's gap in HSE06 is 4.03 eV.", "The cell given is the layer's magnetic one, with 2 times the area of its chemical cell."]}, "run_times": {"this_property": ["r²SCAN+U+rVV10 single point, 9 runs (18 atoms, spin-polarised): from 8 s to 29 s (both of those: 60 k-points) on 16 vCPUs, summing to 2.8 min.", "r²SCAN+U+rVV10 relaxation in a fixed cell, 3 runs (18 atoms, 12 k-points, spin-polarised, cell with vacuum, 4 steps): 13 to 79 s each on 16 vCPUs, summing to 2.0 min.", "r²SCAN+U+rVV10 single point with band energies, 2 runs (18 atoms, 12 k-points, spin-polarised, cell with vacuum): 39 s (bands at 45 k-points) and 1.7 min (bands at 48 k-points) on 16 vCPUs.", "HSE06 single point with band energies (18 atoms, 5 k-points, bands at 7 k-points, spin-polarised, cell with vacuum): 69 s on 32 vCPUs (AMD EPYC).", "HSE06 single point with band energies (18 atoms, 15 k-points, bands at 2 k-points, spin-polarised): 44 s on 16 vCPUs (Intel Xeon).", "Together these used 2.7 vCPU-hours."]}}